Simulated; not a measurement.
{"formula": "Sr3CuAg", "space_group": "C2/m", "property": "relaxed structure and formation energy", "method": {"name": "r²SCAN", "program": "dft", "known_error": "On layered and molecular crystals in our tests, it missed measured formation enthalpies by 0.09 eV per atom on average, and without dispersion forces made volumes 4% too large. Its competing phases and elements may have used any of our builds. Put on one zero, their energies agreed within 0.13 meV per atom in nine of ten, but about one magnetic run in fifty ended in another state."}, "notes": ["A learned potential took the relaxation's first steps, and DFT finished it. No distortion of lower symmetry was looked for, except any that an order of spins or orbitals brings, so the crystal may be unstable against one.", "The hull is built from a list of measured and predicted phases of these elements, in the same method. Most of those were relaxed by a learned potential and then loosely by DFT, which in a few left the potential's cell as it was.", "In our tests the cohesive energies of 22 transition metals missed by 0.4 eV per atom on average, and a compound carries its elements' errors in proportion.", "The states at the Fermi level are averaged over about 0.1 eV.", "A label such as Sr1 counts that element's sites, in the structure's order.", "The formation energy is relative to fcc Sr (ferromagnetic in r²SCAN, unlike the real metal; the moments lower that metal by about 8 meV per Sr atom), fcc Cu and fcc Ag.", "Our list of phases has no other structure of this formula, so none was compared."], "caution": "Some of these results are doubtful; see the notes after them.", "values": {"formation_energy_eV_per_atom": -0.108, "energy_above_hull_meV_per_atom": 40, "cohesive_energy_eV_per_atom": 2.54, "band_gap_eV": 0.0, "states_at_fermi_level_per_eV_per_atom": 0.68, "unenhanced_sommerfeld_coefficient_mJ_per_K2_per_mol_of_atoms": 1.6, "density_g_per_cm3": 3.98, "volume_Å3_per_atom": 36.23, "magnetic_order": "none", "dimensions_of_bonding": 2, "is_polar": false, "nearest_neighbours_Å": {"Cu–Cu": 2.44, "Ag–Ag": 2.96, "Sr–Cu": 3.0, "Sr–Ag": 3.28}, "neighbours": {"Sr1": "4 Ag (2 at 3.28 and 2 at 3.36 Å) and 8 Sr at 4.11 to 4.33 Å", "Sr2": "3 Cu (1 at 3.21 and 2 at 3.27 Å), 2 Ag at 3.48 Å and 6 Sr at 4.08 to 4.30 Å", "Sr3": "3 Cu (1 at 3.00 and 2 at 3.13 Å) and 1 Ag at 3.33 Å", "Cu": "2 Cu at 2.44 Å (123° apart) and 6 Sr at 3.00 to 3.27 Å", "Ag": "1 Ag at 2.96 Å and 7 Sr at 3.28 to 3.48 Å"}, "lowest_mixture_of_other_formulas": [{"formula": "SrCu", "space_group": "P6_3/mmc", "share_of_atoms": 0.4, "formation_energy_eV_per_atom": -0.076, "structure_is_from": "the Materials Project"}, {"formula": "Sr5Ag2", "space_group": "C2/c", "share_of_atoms": 0.35, "formation_energy_eV_per_atom": -0.168, "structure_is_from": "Alexandria"}, {"formula": "Sr3Ag2", "space_group": "R-3", "share_of_atoms": 0.25, "formation_energy_eV_per_atom": -0.236, "structure_is_from": "the Materials Project"}], "energy_above_that_mixture_meV_per_atom": 40}, "structure": {"cell": {"a": 18.156, "b": 4.295, "c": 9.411, "beta": 99.13}, "sites": [["Sr", "4i", 0.0594, 0, 0.3311], ["Sr", "4i", 0.2226, 0, 0.6983], ["Sr", "4i", 0.3951, 0, 0.0445], ["Cu", "4i", 0.2293, 0, 0.0409], ["Ag", "4i", 0.4275, 0, 0.4027]], "relaxed_in": "r²SCAN", "before_relaxation": {"source": "a calculated one from the Alexandria database", "space_group": "C2/m", "cell": {"a": 17.937, "b": 4.332, "c": 9.349, "beta": 96.81}, "sites": [["Sr", "4i", 0.0589, 0, 0.3232], ["Sr", "4i", 0.2263, 0, 0.6965], ["Sr", "4i", 0.3955, 0, 0.0485], ["Cu", "4i", 0.2261, 0, 0.0455], ["Ag", "4i", 0.4233, 0, 0.4083]]}}, "notes_on_the_results": {"notes": ["The strongest bonds, judged by their lengths, form layers, and the shortest contact between those is Sr–Sr at 4.03 Å.", "No lower state came from starting with parallel spins.", "The Sr–Sr contact of 4.03 Å isn't counted as a bond, but is at most 5% longer than the bonds in Sr metal, so the crystal's bonding may well be three-dimensional after all."]}, "run_times": {"relaxation_and_ground_state": ["The learned potential PET-MAD, first guess at the structure, which DFT may not use (10 atoms): 11 s on 4 vCPUs (AMD EPYC).", "r²SCAN single point, 2 runs (10 atoms): 13 s (108 k-points, light settings) and 58 s (24 k-points, spin-polarised) on 4 vCPUs (AMD EPYC).", "r²SCAN single point, 2 runs (10 atoms, 108 k-points, spin-polarised, light settings): 14 to 30 s each on 16 vCPUs (AMD EPYC).", "r²SCAN relaxation, 2 runs (10 atoms): 16 s (108 k-points, 6 steps) and 23 s (270 k-points, 4 steps) on 16 vCPUs (AMD EPYC).", "r²SCAN single point with band energies (10 atoms, 144 k-points, bands at 177 k-points): 13 s on 16 vCPUs (AMD EPYC).", "Together these used 31 vCPU-minutes."]}}